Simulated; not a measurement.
{"what": "Modifying a surface, as before an etch: OH replaced by Br, on a rearranged form of amorphous Ta₂O₅ with OH", "coverage": "4 exchanges in the cell, which is 3.1 per nm²", "series": "The coverage changes, through 1, 2, 3 and 4 in the cell.", "method": "Plane-wave PAW DFT in our DFT code, with a smooth cutoff centred on 570 eV, a Γ-centred 2×2 mesh, a dipole correction, and Gaussian smearing of 0.02 eV, extrapolated to zero. Slabs and gases were relaxed in r²SCAN+rVV10. RPBE, rev-vdW-DF2 and HSE06 are single points on the r²SCAN+rVV10 structures and lattice, and of those only rev-vdW-DF2 has dispersion. The cell keeps the untreated lattice, so a modified layer can be strained. Energies have no zero-point, thermal or spin–orbit terms, and none is a barrier. Each slab's energy had a search for lower electronic states, spin-polarised ones included (a lighter one in HSE06). Each gas is the lowest of a few shapes, in each functional's own lowest spin, which needn't be the measured ground state.", "starting_surface": "Ta₂₄H₁₂O₆₆, over 127.0 Å². The slab was cut from a glass that the learned potential PET-MAD-S 1.6 quenched from the melt, and that r²SCAN+rVV10 relaxed to zero stress. Its lower part is held, and carries three split water molecules. That potential placed the water, and annealed the slab, and r²SCAN+rVV10 then chose among several forms. This is one patch of 1.3 nm² of one glass, whose sites differ from each other and from other patches'. All that, and any count in its name, describes the surface as it was first made. A further search with nothing added, on learned potentials and then in DFT, found a rearranged form, which is the start here. Its energy against the first, in eV a cell, is -1.00 in r²SCAN+rVV10, -0.46 in RPBE and -0.94 in rev-vdW-DF2. Back bonds broken: 5 Ta–O. New ones: 2 Ta–O. It has 2 fewer OH and 1 more H₂O. Some H has gone into the slab, down to 3.2 Å under the first form's top cation. Atoms other than H, N, O, S and halogens that lie over 1.2 Å from the first places that they best match: 1 Ta (up to 2.4 Å). A real surface needn't have this form.", "search": "Basin hopping with short anneals, on the learned potentials PET-MAD-XS and PET-MAD-S (1.6), which have no spin, tried 5,290 structures, with the added atoms on the surface, in its bonds and beneath it. From the lowest, 400 more were tried on another learned potential. The lowest from a search that began on the surface as it was first made was a start and a candidate too. The lowest structures with other added elements were also tried here, first on a learned potential. The surface's own atoms could move, but none was added or lost beyond the exchange, which fixes only the net composition. A structure didn't count if a molecule had come off (but for a hydride that hydrogen bonds hold), if two like added atoms had bonded, if one lay among the held atoms, or if it stood over 6 Å above the starting top. DFT calculated 21 of them and relaxed 11, with PET-MAD-S choosing the optimiser's steps. The lowest in this cell needn't be the real surface's form, nor one that it can reach.", "known_errors": "This surface's values haven't been checked against measurements. On elemental metals, r²SCAN+rVV10 overbound 14 measured adatoms by a mean 12% of their bonds (0.41 eV), and RPBE erred by 5%. Against nine measured enthalpies of reactions among main-group gases, the bare electronic energies were off by a mean 2% (0.16 eV) in r²SCAN+rVV10, 8% in RPBE, 5% in rev-vdW-DF2 and 2% in HSE06. Against four of tungsten's fluorides, which also lack spin–orbit coupling, r²SCAN+rVV10 overbound by a mean 7% (0.9 eV). Removal energies haven't been checked against measurements, and aren't etch rates. They can jump by several eV between coverages, with how well the hole heals. Of about 1,600 whose remaining atoms another calculation also reached, a fifth were over 10% lower with the rest in its lowest known form. RPBE's removal energies can be far below the others'. In one test each on Si, TiN and HfO₂, relaxing the slabs in RPBE at its own volume raised them by 1, 5 and 19% (up to 0.65 eV), which closed under a fifth of that difference. A second search, twice as hard and from another seed, ended over 0.05 eV a cell above or below the first in 3 of 78 plain overlayers, and in 33 of 76 rebuilt layers. Those 33 differed by a median 3% of the mean reaction energy (0.04 eV), and four by over 10%. On the same structures and one k-point, VASP differed from our DFT code by a mean 0.7% in both 173 reaction energies (0.01 eV) and 100 removal energies (0.03 eV). Lower structures can still have been missed. A rebuilt layer's shift of levels depends on the structure that its search ended in, which all the methods share. In 76 such layers a second search moved it by a mean 22% (0.24 eV) in r²SCAN+rVV10, and by up to 2 eV, with a change of sign. It moved 78 plain overlayers' shifts by a mean 4%, and seven of those by 0.05 to 0.5 eV.", "lowest_structure_in_r²SCAN+rVV10": "Back bonds broken in the cell, besides those of the atoms that were exchanged: 1. Added atoms that lie beneath a neighbour: 1. Atoms other than H, N, O, S and halogens that lie over 1.2 Å from the starting places that they best match: 1 Ta (up to 1.4 Å). New bonds among the surface's own atoms: 2 Ta–O. New bonds to the starting surface's terminal groups aren't counted, though those can take part. The starting surface had 1 H₂O more.", "reaction_energies_eV (negative is downhill)": [{"reaction": "OH(surface) + HBr(g) → Br(surface) + H₂O(g)", "mean_from_the_starting_surface": {"r²SCAN+rVV10": -0.14, "RPBE": -0.12, "rev-vdW-DF2": -0.13, "HSE06": -0.13}, "methods_on_its_sign": "they agree", "mean_from_3_to_4_in_the_cell": {"r²SCAN+rVV10": -0.04, "RPBE": -0.06, "rev-vdW-DF2": -0.07, "HSE06": -0.05}}, {"reaction": "OH(surface) + 1/2 Br₂(g) → Br(surface) + 1/2 O₂(g) + 1/2 H₂(g)", "mean_from_the_starting_surface": {"r²SCAN+rVV10": 1.82, "RPBE": 1.77, "rev-vdW-DF2": 1.85, "HSE06": 1.95}, "methods_on_its_sign": "they agree"}], "the_modified_layer": {"about": "All in r²SCAN+rVV10, as means over each group. For the surface's own atoms, two numbers are the values before and after the modification. Bonds are judged by distance. A back bond joins two of the starting surface's atoms, other than H and terminal groups, and counts as broken once it's 25% longer or another atom has gone into it. ICOHP (more negative for a stronger covalent bond, and not a bond energy) and the bond order ICOBI come from our DFT code's own, still provisional projection, and compare only between bonds of the same elements. Bader's charges are left out where their basins are in doubt. Löwdin's depend on the projection, and show only trends.", "added_atoms": [{"atoms": "3 Br, bonded to 1 Ta", "height_over_those_Å": 1.69, "Bader_charge_e": -0.55, "Löwdin_charge_e": -0.28, "Br–Ta": {"length_Å": 2.5, "range_Å": [2.47, 2.53], "ICOHP_eV": -4.72, "ICOBI": 0.9}}, {"atoms": "1 Br, bonded to 2 Ta, with at least one of those over 0.6 Å above it", "height_over_those_Å": -1.8, "Bader_charge_e": -0.63, "Löwdin_charge_e": -0.39, "Br–Ta": {"length_Å": 2.822, "ICOHP_eV": -2.19, "ICOBI": 0.36}}], "lowest_and_highest_added_atom_over_the_starting_top_Å": [-5.44, 0.05], "mean_distance_to_the_nearest_like_added_atom_Å": {"Br": 4.26}, "the_surface's_atoms": [{"atoms": "3 Ta, bonded to 1 Br of the added atoms", "rise_Å": 0.46, "Bader_charge_e": [3.04, 2.97], "change_of_Löwdin_charge_e": -0.06, "back_bonds_an_atom": {"before": 5.0, "kept": 4.7, "broken": 0.3}, "kept_back_bonds": {"to": "O", "length_Å": [1.974, 1.98], "ICOHP_eV": [-6.41, -6.3], "ICOBI": [0.79, 0.794]}}, {"atoms": "1 Ta, bonded to 2 Br of the added atoms", "rise_Å": 0.2, "Bader_charge_e": [3.09, 2.87], "change_of_Löwdin_charge_e": -0.28, "back_bonds_an_atom": {"before": 4.0, "kept": 4.0}, "kept_back_bonds": {"to": "O", "length_Å": [1.994, 1.984], "ICOHP_eV": [-5.85, -5.75], "ICOBI": [0.702, 0.71]}}], "broken_back_bonds_in_the_cell": 1}, "levels_eV": {"about": "The edges are the highest filled and lowest empty levels on the mesh, from the vacuum over the top face. The whole slab's are often states of its untreated back, so the upper half's take only levels with a third or more of their weight above about the starting slab's middle, and can jump by 1 eV or more as a level crosses that share. They are a thin slab's, which may be surface states, and aren't the bulk's ionisation energy or electron affinity.", "edges": {"r²SCAN+rVV10": {"before": {"whole_slab": [-7.5, -3.76], "upper_half": [-7.5, -3.62]}, "after": {"whole_slab": [-7.18, -4.62], "upper_half": [-7.18, -4.52]}}, "HSE06": {"before": {"whole_slab": [-8.31, -3.5], "upper_half": [-8.31, -3.35]}, "after": {"whole_slab": [-7.67, -4.37], "upper_half": [-7.67, -4.26]}}}, "rise_of_the_vacuum_level_over_the_held_atoms'_potential": {"r²SCAN+rVV10": 0.74, "RPBE": 0.73, "rev-vdW-DF2": 0.68, "HSE06": 0.76}}, "other_structures": {"others_that_r²SCAN+rVV10_relaxed_to_within_0.01_to_0.2_eV_a_cell": 1, "some_with_other_sites_or_bonds (which needn't be the next lowest)": [{"r²SCAN+rVV10_energy_above_this_one_eV_a_cell": 1.01, "added_atoms": "4 Br bonded to 1 Ta. Broken bonds of the surface's own: 0."}]}, "structure": {"about": "Relaxed in r²SCAN+rVV10, in Cartesian Å, and without its 34 deepest atoms.", "cell": [[11.128, 0.0, 0.0], [-0.443, 11.412, 0.0], [0.0, 0.0, 32.0]], "added": ["Br 3.83 11.33 14.60", "Br 7.15 10.02 14.24", "Br 0.63 11.18 11.95", "Br 7.12 1.08 9.11"], "others": ["H 8.30 2.50 14.12", "O 8.44 2.84 13.23", "Ta 5.29 10.68 12.71", "O 4.59 8.86 12.43", "O 6.46 1.07 12.32", "Ta 7.73 2.22 11.62", "O 8.88 0.43 11.55", "H 9.84 0.62 11.49", "O 3.86 11.24 11.48", "O 5.76 6.61 11.22", "O 6.44 10.14 11.15", "O 8.54 5.87 11.15", "O 6.70 3.75 11.05", "O 0.25 6.78 11.04", "O 8.89 8.74 10.93", "Ta 4.20 7.86 10.90", "O 2.96 6.35 10.89", "O 2.64 8.99 10.58", "O 9.35 2.92 10.58", "Ta 2.52 10.85 10.30", "Ta 6.87 5.49 10.28", "Ta 8.02 10.25 10.21", "Ta 9.67 7.13 10.21", "O 0.88 3.85 9.95", "Ta 1.44 5.77 9.93", "O 2.63 1.39 9.74", "O 9.70 11.06 9.55", "O 4.88 8.53 9.31", "O 10.38 5.46 9.17", "Ta 10.09 3.62 9.06", "O 3.04 4.39 9.05", "O 7.88 6.83 8.98", "O 5.53 5.45 8.83", "O 3.73 10.83 8.75", "O 10.42 8.08 8.74", "O 1.07 10.19 8.72", "O 0.07 2.01 8.67", "O 8.06 4.02 8.67", "Ta 2.02 2.72 8.64", "O 7.66 9.41 8.49", "O 1.47 6.78 8.41", "Ta 0.10 0.04 8.14", "Ta 4.38 9.50 7.63", "Ta 4.37 4.66 7.59", "Ta 0.81 8.49 7.55", "O 2.81 8.55 7.39", "Ta 7.49 7.90 7.37", "O 1.76 1.00 7.23", "O 1.22 3.88 7.19", "O 3.56 2.83 7.17", "O 9.65 0.66 7.04", "O 10.44 9.96 7.01", "O 5.70 8.03 6.97", "O 9.86 3.81 6.90", "Ta 7.89 4.03 6.81", "O 5.81 10.59 6.65", "O 5.95 4.17 6.62", "O 8.09 5.99 6.47", "O 3.65 5.79 6.38", "O -0.25 7.55 6.13"]}, "run_times": ["r²SCAN+rVV10 relaxation of the starting surface in our DFT code, with other functionals' single points, 2 runs (102 atoms): 768 to 1,795 s each on 16 vCPUs (AMD EPYC, AMD EPYC 9755).", "r²SCAN+rVV10 relaxations of a gas in our DFT code, with other functionals' single points, 5 runs (2 to 3 atoms): 29 to 800 s each on 8 vCPUs (AMD EPYC).", "r²SCAN+rVV10 relaxations with the treatment undone, in our DFT code (102 atoms): 892 s on 16 vCPUs (AMD EPYC 9755).", "HSE06 single points in our DFT code, from r²SCAN+rVV10's states, 2 runs (98 to 102 atoms): 60 to 68 s each on one H100.", "basin hopping on the learned potentials PET-MAD-XS and PET-MAD-S (1.6), 2 runs (98 atoms): 867 to 905 s each on 16 vCPUs (AMD EPYC, Intel Xeon).", "random changes to structures, with no calculation, 2 runs: 6 to 7 s each on 4 vCPUs (AMD EPYC, Intel Xeon).", "relaxations with a learned potential, and not DFT, 3 runs (98 atoms): 2 to 48 s each on one shared H100.", "r²SCAN+rVV10 relaxations of a coverage's candidates in our DFT code, with other functionals' single points (98 atoms): 5,873 s on 16 vCPUs (AMD EPYC 9755).", "a look for atoms to remove, on the learned potential PET-MAD-S (1.6): 1 s on 16 vCPUs (AMD EPYC 9755)."]}